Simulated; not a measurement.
{"formula": "TlY(SO4)2", "space_group": "C2/m", "property": "refractive index and optical absorption", "method": {"name": "r²SCAN with spin–orbit coupling, by independent particles, with the shift that would give HSE06's gap without the coupling, and without excitons, local fields or phonons", "program": "dft", "known_error": "In our tests it missed 15 measured gaps of compounds of Tl, Pb or Bi by 0.4 eV on average, mostly too low, and eight refractive indices were 4% too high."}, "notes": ["Each transition is smeared by 0.1 eV, which limits how well an onset is placed.", "The remaining notes are on the crystal's structure and ground state.", "The gap in r²SCAN is typically 20 to 30% too narrow, by our tests.", "With spin–orbit coupling a gap in r²SCAN is usually too narrow, so it needn't be nearer the real one than the gap without."], "caution": "The crystal's structure or ground state is in some doubt; see the notes after the results.", "values": {"refractive_index_at_long_wavelengths": 1.64, "electronic_permittivity": 2.67, "refractive_index_at_589_nm": 1.65, "refractive_index_at_589_nm_by_polarisation": {"at 7° from a": 1.64, "along b": 1.65, "nearly perpendicular to the ab plane": 1.67}, "birefringence_at_long_wavelengths": 0.024, "birefringence_at_589_nm": 0.025, "abbe_number": 50, "onset_of_direct_absorption_at_1_per_μm_eV": 6.49, "onset_above_band_gap_eV": 0.09, "onset_of_direct_absorption_at_10_per_μm_eV": 6.58, "direct_absorption_at_589_nm_per_μm": 0, "efficiency_of_an_ideal_solar_cell_0.5_μm_thick_by_direct_absorption_percent": 0.0}, "structure": {"cell": {"a": 8.915, "b": 5.483, "c": 8.362, "beta": 93}, "sites": [["Tl", "2a", 0, 0, 0], ["Y", "2c", 0, 0, 0.5], ["S", "4i", 0.363, 0, 0.7185], ["O", "4i", 0.2352, 0, 0.5974], ["O", "4i", 0.3147, 0, 0.8811], ["O", "8j", 0.0438, 0.2804, 0.3114]], "relaxed_in": "r²SCAN", "starting_structure": "a calculated one from the Alexandria database"}, "ground_state": {"method": "r²SCAN", "program": "dft", "energy_above_hull_meV_per_atom": 20, "magnetic_order": "none"}, "notes_on_the_results": {"notes": ["Every transition is moved up by 0.98 eV, which without the coupling would make the least direct gap 6.86 eV, as in HSE06. The coupling narrows r²SCAN's least direct gap by 0.37 eV, to 5.51 eV, which the shift makes 6.49 eV. It narrows r²SCAN's band gap by 0.38 eV, and the same change turns the 6.77 eV in HSE06 into 6.40 eV.", "All polarisations reach 1 per μm together, at 6.49 eV.", "Up to 13 eV, the mean ε₂, smoothed by 0.1 eV, has 6 peaks, of which the lowest in energy and the most prominent are 1.4 at 6.7 eV, 3.7 at 8.7 eV, 2.7 at 10.1 eV and 3.3 at 11.9 eV.", "Without the coupling, by the same functional and shift, absorption would reach 1 per μm at 6.94 eV, which is 0.17 eV above its band gap of 6.77 eV; the spread between polarisations would be 0.12 eV; the index at 589 nm would be 1.65; the Abbe number would be 52.7; a film's efficiency would be 0.0%.", "The remaining notes are on the crystal's structure and ground state.", "The crystal lies 20 meV per atom above another structure of this formula, one built by analogy with a form of TlBiS₂O₈, in space group C2/c."]}, "run_times": {"this_property": ["r²SCAN single point, 2 runs (12 atoms): 14 s (50 k-points) and 23 s (196 k-points) on 4 vCPUs (Intel Xeon).", "HSE06 single point with band energies (12 atoms, 30 k-points, bands at 8 k-points): 15 s on 16 vCPUs (Intel Xeon).", "r²SCAN+SOC single point with band energies (12 atoms, 50 k-points, with a search for the band edges over many further k-points): 12 s on 16 vCPUs (Intel Xeon).", "r²SCAN+SOC single point with independent-particle optics (12 atoms, 108 k-points, 2,916-point k-mesh for the optics, 184 bands): 8.7 min on 16 vCPUs (Intel Xeon).", "r²SCAN single point with independent-particle optics (12 atoms, 108 k-points, 2,916-point k-mesh for the optics, 92 bands): 84 s on 16 vCPUs (Intel Xeon).", "r²SCAN single point with independent-particle optics (12 atoms, 96 k-points, 48-point k-mesh for the optics, 92 bands, k·p interpolation between the k-points): 57 s on 4 vCPUs (Intel Xeon).", "Together these used 2.9 vCPU-hours."]}}